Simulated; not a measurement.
{"formula": "C9H7BrO2", "space_group": "P1", "property": "relaxed structure and formation energy", "method": {"name": "r²SCAN+rVV10", "program": "dft", "known_error": "On molecular and organic crystals with hydrogen in our tests, none with a Hubbard U, it put 14 formation energies 0.1 eV per atom below their measured enthalpies, and made volumes 5% too small, on average. Its competing phases and elements may have used any of our builds. Put on one zero, their energies agreed within 0.13 meV per atom in nine of ten, but about one magnetic run in fifty ended in another state."}, "notes": ["The hull is built from a list of measured and predicted phases of these elements, in the same method. Most of those were relaxed by a learned potential and then loosely by DFT, which in a few left the potential's cell as it was.", "The formation energy leaves out zero-point energy, which matters with so much hydrogen.", "The cohesive energy is relative to free atoms, and not to free molecules.", "An organic compound can lie far above the hull and still keep, since its bonds change only over high barriers.", "The groups are judged by their atoms' distances, and leave out bonds to metals.", "A label such as C1 counts that element's sites, in the structure's order.", "The formation energy is relative to graphite, H₂ molecules, O₂ molecules and solid Br₂.", "Our list of phases has no other structure of this formula, so none was compared.", "In a crystal of molecules, the gap in r²SCAN+rVV10 was typically 35 to 45% narrower than by G₀W₀ in our tests."], "values": {"formation_energy_eV_per_atom": -0.12, "energy_above_hull_meV_per_atom": 306, "cohesive_energy_eV_per_atom": 5.01, "band_gap_eV": 2.54, "gap_is_direct": false, "least_direct_gap_eV": 2.61, "density_g_per_cm3": 2.0, "volume_Å3_per_atom": 9.91, "magnetic_order": "none", "covalent_groups_of_non_metals_per_formula_unit": {"C9H7BrO2": 1}, "dimensions_of_bonding": 0, "is_polar": true, "nearest_neighbours_Å": {"C–H": 1.08, "C–O": 1.21, "C–C": 1.33, "C–Br": 1.91}, "neighbours": {"C1 and C11": "2 C at 1.34 to 1.47 Å (127° apart) and 1 Br at 1.91 Å", "C2, C8, C10 and C17": "1 O at 1.21 to 1.22 Å and 2 C at 1.47 to 1.54 Å", "C3 and C13": "1 H at 1.09 Å and 2 C at 1.34 to 1.50 Å (C–C–C 125 to 126°)", "C4, C9, C12 and C18": "1 H at 1.08 to 1.09 Å and 3 C at 1.50 to 1.54 Å", "C5, C6, C14 and C15": "1 H at 1.08 to 1.09 Å and 2 C (1 at 1.33 and 1 at 1.51 Å) (C–C–C 118°)", "C7 and C16": "2 H at 1.09 to 1.10 Å (107° apart) and 2 C at 1.50 to 1.54 Å (C–C–C 113°)", "H1, H2, H3, H4, H5, H6, H7, H8, H9, H10, H11, H12, H13 and H14": "1 C at 1.08 to 1.10 Å", "O1, O2, O3 and O4": "1 C at 1.21 to 1.22 Å", "Br1 and Br2": "1 C at 1.91 Å"}, "lowest_mixture_of_other_formulas": [{"formula": "C", "share_of_atoms": 0.447}, {"formula": "(H3O)Br·2H2O", "space_group": "Cc", "share_of_atoms": 0.289, "formation_energy_eV_per_atom": -0.978, "structure_is_from": "the Materials Project"}, {"formula": "CH4", "space_group": "I-43m", "share_of_atoms": 0.132, "formation_energy_eV_per_atom": -0.258, "structure_is_from": "the Materials Project"}, {"formula": "(H3O)Br", "space_group": "R3m", "share_of_atoms": 0.132, "formation_energy_eV_per_atom": -0.827, "structure_is_from": "the Materials Project"}], "energy_above_that_mixture_meV_per_atom": 306}, "measured": ["Measured at 100 K: a = 6.296 Å, b = 6.743 Å, c = 9.347 Å, α = 95.09°, β = 93.52° and γ = 91.22° (Journal of the American Chemical Society, 2009; COD 4105396). The relaxed volume is 4.5% smaller. In the measured cell, the relaxed fractional coordinates put every atom but H within 0.07 Å of its measured place, and every H within 0.21 Å. A measured place of H is often rough, above all where it was found with X-rays, which hardly see H and put it too near the atom that it is bonded to.", "Measured: volume 10.38 Å³/atom (100 K, diffraction)."], "structure": {"cell": {"a": 6.141, "b": 6.65, "c": 9.282, "alpha": 95.5, "beta": 93.64, "gamma": 91.13}, "sites": [["C", "1a", 0, 0, 0], ["C", "1a", 0.0005, 0.2182, 0.0445], ["C", "1a", 0.0131, 0.8507, 0.0877], ["C", "1a", 0.0443, 0.8785, 0.2499], ["C", "1a", 0.2024, 0.2198, 0.2836], ["C", "1a", 0.227, 0.0271, 0.3066], ["C", "1a", 0.2258, 0.3632, 0.6554], ["C", "1a", 0.2763, 0.566, 0.6066], ["C", "1a", 0.43, 0.262, 0.7172], ["C", "1a", 0.4799, 0.3234, 0.8785], ["C", "1a", 0.4942, 0.5422, 0.922], ["C", "1a", 0.496, 0.6613, 0.6716], ["C", "1a", 0.4964, 0.691, 0.8337], ["C", "1a", 0.6266, 0.3175, 0.6377], ["C", "1a", 0.6582, 0.5097, 0.6143], ["C", "1a", 0.7964, 0.1811, 0.2712], ["C", "1a", 0.8434, 0.9755, 0.3173], ["C", "1a", 0.9925, 0.2789, 0.2065], ["H", "1a", 0.0036, 0.6952, 0.0391], ["H", "1a", 0.0674, 0.7336, 0.2926], ["H", "1a", 0.1022, 0.3806, 0.7354], ["H", "1a", 0.1532, 0.2675, 0.5619], ["H", "1a", 0.3268, 0.3355, 0.3167], ["H", "1a", 0.3674, 0.9714, 0.3661], ["H", "1a", 0.4016, 0.0991, 0.7075], ["H", "1a", 0.4993, 0.8468, 0.8817], ["H", "1a", 0.5195, 0.8058, 0.6282], ["H", "1a", 0.6536, 0.1675, 0.1935], ["H", "1a", 0.7365, 0.199, 0.6046], ["H", "1a", 0.7501, 0.2773, 0.3657], ["H", "1a", 0.7893, 0.5649, 0.5542], ["H", "1a", 0.9763, 0.4422, 0.2171], ["O", "1a", 0.0054, 0.3459, 0.9587], ["O", "1a", 0.1628, 0.6473, 0.519], ["O", "1a", 0.5044, 0.1967, 0.9644], ["O", "1a", 0.7414, 0.8935, 0.4038], ["Br", "1a", 0.5158, 0.616, 0.1264], ["Br", "1a", 0.9824, 0.9273, 0.7954]], "relaxed_in": "r²SCAN+rVV10", "before_relaxation": {"source": "a measured one from the Crystallography Open Database", "space_group": "P1", "cell": {"a": 6.296, "b": 6.743, "c": 9.347, "alpha": 95.09, "beta": 93.52, "gamma": 91.22}, "sites": [["C", "1a", 0, 0, 0], ["C", "1a", 0.001, 0.219, 0.0441], ["C", "1a", 0.0149, 0.8562, 0.0871], ["C", "1a", 0.0394, 0.8826, 0.249], ["C", "1a", 0.2041, 0.216, 0.2797], ["C", "1a", 0.2212, 0.0276, 0.3016], ["C", "1a", 0.2349, 0.3679, 0.6553], ["C", "1a", 0.2788, 0.5721, 0.6066], ["C", "1a", 0.4349, 0.2671, 0.7148], ["C", "1a", 0.4793, 0.3292, 0.8766], ["C", "1a", 0.4939, 0.5439, 0.9196], ["C", "1a", 0.4955, 0.6617, 0.6692], ["C", "1a", 0.4993, 0.6951, 0.8324], ["C", "1a", 0.625, 0.3262, 0.6381], ["C", "1a", 0.6569, 0.5123, 0.6158], ["C", "1a", 0.8031, 0.1853, 0.2702], ["C", "1a", 0.8421, 0.9801, 0.3137], ["C", "1a", 0.9949, 0.2772, 0.2038], ["H", "1a", 0.0098, 0.7233, 0.0434], ["H", "1a", 0.0636, 0.751, 0.288], ["H", "1a", 0.1311, 0.3801, 0.7308], ["H", "1a", 0.1686, 0.2812, 0.5728], ["H", "1a", 0.3158, 0.3104, 0.3093], ["H", "1a", 0.3458, 0.9823, 0.3497], ["H", "1a", 0.4129, 0.1192, 0.6999], ["H", "1a", 0.5057, 0.8282, 0.8758], ["H", "1a", 0.5222, 0.7917, 0.6286], ["H", "1a", 0.6789, 0.1797, 0.1996], ["H", "1a", 0.722, 0.2285, 0.6057], ["H", "1a", 0.7676, 0.2724, 0.3558], ["H", "1a", 0.7769, 0.5532, 0.5678], ["H", "1a", 0.9864, 0.4254, 0.2187], ["O", "1a", 0.0036, 0.3442, 0.9581], ["O", "1a", 0.1667, 0.6502, 0.5227], ["O", "1a", 0.5031, 0.205, 0.9633], ["O", "1a", 0.7379, 0.8975, 0.3953], ["Br", "1a", 0.5123, 0.6158, 0.1214], ["Br", "1a", 0.9813, 0.9322, 0.797]]}}, "notes_on_the_results": {"notes": ["DFT reaches this structure both by itself and after a learned potential has taken the relaxation's first steps. No distortion of lower symmetry was looked for, except any that an order of spins or orbitals brings, so the crystal may be unstable against one.", "The strongest bonds, judged by their lengths, form separate C₉H₇O₂Br groups, and the shortest contact between those is H–H at 2.05 Å. Between atoms other than H it is C–O at 3.06 Å.", "No moments survive from a start with parallel spins.", "The band gap is indirect, from the zone-boundary point k = (0.5, 0.5, −0.5) to the zone-boundary point k = (0, 0.5, 0). The least direct gap lies at the zone-boundary point k = (0, 0.5, −0.5). Here k is in the reciprocal axes of the conventional cell."]}, "run_times": {"relaxation_and_ground_state": ["The learned potential PET-MAD, first guess at the structure, which DFT may not use (38 atoms): 30 s on 4 vCPUs (AMD EPYC).", "r²SCAN+rVV10 single point, 2 runs (38 atoms, 24 k-points, spin-polarised): 10 to 11 s each on 16 vCPUs (AMD EPYC).", "r²SCAN+rVV10 relaxation, 3 runs (38 atoms): from 22 s (18 k-points, 11 steps) to 59 s (24 k-points, 15 steps) on 16 vCPUs (Intel Xeon), summing to 1.9 min.", "r²SCAN+rVV10 single point with band energies, 3 runs (38 atoms, 24 k-points): from 18 s (bands at 126 k-points) to 28 s (bands at 51 k-points) on 16 vCPUs, summing to 64 s.", "Together these used 56 vCPU-minutes."]}}